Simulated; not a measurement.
{"formula": "VCuSb", "space_group": "P4/nmm", "property": "Bader charges", "method": {"name": "r²SCAN, with Bader's analysis of the density", "program": "our DFT code", "known_error": "In our tests on over 100 crystals, our DFT code's and VASP's mean charges of an element differed by 0.01 e in the median, and by about 0.3 e at most, in perchlorates, where our DFT code's match a calculation with all the electrons."}, "notes": ["A Bader charge is not an oxidation state: in a salt it's usually smaller, and in an alloy it also counts how the atoms share the space.", "Our own script averages the atoms' charges, and gives any maximum of the density on a bond between two like atoms of a non-metal or metalloid to those atoms.", "Electrons between the atoms, as in an electride, count as an atom's unless the density has a maximum there.", "The values leave out spin–orbit coupling."], "caution": "The crystal's structure or ground state is in some doubt; see the notes after the results.", "values": {"mean_charges_e": {"V": 0.79, "Cu": -0.29, "Sb": -0.51}, "mean_basin_volumes_Å3": {"V": 11.5, "Cu": 14.2, "Sb": 24.3}}, "structure": {"origin_choice": 2, "cell": {"a": 3.907, "c": 6.559}, "sites": [["V", "2a", 0.75, 0.25, 0], ["Cu", "2c", 0.25, 0.25, 0.2824], ["Sb", "2c", 0.25, 0.25, 0.6936]], "relaxed_in": "r²SCAN", "starting_structure": "a calculated one from the Alexandria database"}, "ground_state": {"method": "r²SCAN", "program": "our DFT code", "energy_above_hull_meV_per_atom": 44, "magnetic_order": "antiferromagnetic"}, "notes_on_the_results": {"notes": ["The remaining notes are on the crystal's structure and ground state.", "Only some starts reach its moments, and DFT often gives such a metal moments that the real one lacks, so this one's may not be real."]}, "run_times": {"this_property": ["Our DFT code, r²SCAN single point with Bader charges (6 atoms, 968 k-points, spin-polarised): 95 s on 4 vCPUs (AMD EPYC)."]}}